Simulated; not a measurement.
{"formula": "Be2MnCl6", "space_group": "C2/c", "property": "refractive index and optical absorption", "method": {"name": "r²SCAN+U by independent particles, moved to HSE06's gap, without excitons, local fields, phonons or spin–orbit coupling", "program": "dft", "known_error": "We have no test on magnets, and in our tests on 54 other crystals with direct gaps over 1.2 eV, it missed the refractive index measured below the gap by 3% on average."}, "notes": ["In a magnet one shift for all transitions is crude, and those within an ion's own shell, which colour many such crystals, are missing.", "The onsets share the error of HSE06's gap. We have no test on such salts of divalent manganese, and in our tests on ten ionic halides without moments, to which it gave 4 to 6 eV, HSE06 was 1.1 to 2.6 eV narrower than the measured band gap.", "Coordinates of k are in the reciprocal axes of the conventional cell.", "The remaining notes are on the crystal's structure and ground state.", "In our tests on five chlorides and bromides, the gap in r²SCAN with a U was up to 1.5 eV too narrow.", "r²SCAN+U can choose the wrong magnetic order, or give one to a crystal that really has none."], "values": {"refractive_index_at_long_wavelengths": 1.68, "electronic_permittivity": 2.84, "refractive_index_at_589_nm": 1.7, "refractive_index_at_589_nm_by_polarisation": {"along b": 1.7, "at 42° from c": 1.7, "at 18° from a": 1.71}, "birefringence_at_long_wavelengths": 0.01, "birefringence_at_589_nm": 0.011, "abbe_number": 49, "onset_of_direct_absorption_at_1_per_μm_eV": 6.1, "onset_above_band_gap_eV": 0.13, "onset_of_direct_absorption_at_10_per_μm_eV": 6.71, "direct_absorption_at_589_nm_per_μm": 0, "efficiency_of_an_ideal_solar_cell_0.5_μm_thick_by_direct_absorption_percent": 0.0}, "structure": {"cell": {"a": 12.631, "b": 12.507, "c": 5.839, "beta": 114.34}, "sites": [["Be", "8f", 0.2131, 0.0768, 0.3023], ["Mn", "4e", 0, 0.2911, 0.25], ["Cl", "8f", 0.1151, 0.4039, 0.5973], ["Cl", "8f", 0.1253, 0.2036, 0.0958], ["Cl", "8f", 0.1651, 0.062, 0.5944]], "relaxed_in": "r²SCAN+U (U = 1.7 eV on Mn)", "starting_structure": "a calculated one from the Alexandria database"}, "ground_state": {"method": "r²SCAN+U", "program": "dft", "energy_above_hull_meV_per_atom": 38, "magnetic_order": "antiferromagnetic"}, "notes_on_the_results": {"notes": ["Every transition is moved up by 0.93 eV, which makes the least direct gap 5.98 eV, as in HSE06. That is also its band gap, to within 0.02 eV.", "The transition across r²SCAN+U's least direct gap, at the zone-boundary point k = (0, 0, 0.5), is forbidden or nearly so: its Kane energy 2|p|²/m is under 0.01 eV. The first transition at that point whose mean Kane energy is 1 eV or more lies 2.79 eV higher.", "Some polarisation reaches 1 per μm at 6.08 eV, and at 6.20 eV all of them do, a spread of 0.12 eV. The first polarisation lies at 12° from a and the last nearly perpendicular to the ab plane, 87° apart.", "Up to 13 eV, the mean ε₂, smoothed by 0.1 eV, has peaks of 1.7 at 7.5 eV and 5.0 at 10.7 eV."]}, "run_times": {"this_property": ["HSE06 single point with band energies (18 atoms, 18 k-points, bands at 4 k-points, spin-polarised): 74 s on 16 vCPUs (Intel Xeon).", "r²SCAN+U single point with independent-particle optics (18 atoms, 90 k-points, 149 bands, k·p interpolation between the k-points, spin-polarised): 1.9 min on 16 vCPUs (Intel Xeon).", "r²SCAN+U single point with independent-particle optics (18 atoms, 90 k-points, 1 k-point for the optics, 55 empty bands, spin-polarised): 86 s on 16 vCPUs (Intel Xeon).", "Together these used 73 vCPU-minutes."]}}